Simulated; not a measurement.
{"formula": "AgCuF3", "space_group": "C2/m", "property": "altermagnetism and spin splitting", "method": {"name": "r²SCAN+U (U = 3 eV on Cu)", "program": "dft", "known_error": "Its classing of a given order agreed with a second analysis for all 137 antiferromagnets in our tests, so it is as sure as the calculated order and structure."}, "notes": ["The remaining notes are on the crystal's structure and ground state.", "In our tests on five chlorides and bromides, the gap in r²SCAN with a U was up to 1.5 eV too narrow. We have tested no fluoride, whose gap may be several eV too narrow.", "r²SCAN+U can choose the wrong magnetic order, or give one to a crystal that really has none.", "Where Cu is beyond divalent, the gap and the moments can be false: r²SCAN with a U gave both to LaCuO₃, whose films are paramagnetic metals (Wang et al., arXiv:2504.07369, 2025)."], "structure": {"cell": {"a": 10.542, "b": 3.888, "c": 6.436, "beta": 103.32}, "sites": [["Ag", "4i", 0.1157, 0, 0.4177], ["Cu", "4i", 0.3716, 0, 0.0816], ["F", "4i", 0.1453, 0, 0.9287], ["F", "4i", 0.3462, 0, 0.361], ["F", "4i", 0.41, 0, 0.8081]], "relaxed_in": "r²SCAN+U (U = 3 eV on Cu)", "starting_structure": "a calculated one from the Alexandria database"}, "values": {"is_altermagnet": false, "largest_spin_moment_within_a_sphere_μB": 0.78}, "ground_state": {"method": "r²SCAN+U", "program": "dft", "energy_above_hull_meV_per_atom": 15, "magnetic_order": "antiferromagnetic"}, "notes_on_the_results": {"notes": ["In the calculated order, spins are parallel out to 3.12 Å, and opposed in half of the Cu–Cu pairs at 3.20 Å and in all at 3.89 Å. The real crystal's pattern can be another.", "It isn't an altermagnet, since a translation takes one spin's atoms to the other's, which makes the two spins' bands the same at every k-point. None of the orders that were searched is one.", "The remaining notes are on the crystal's structure and ground state.", "Another structure of this formula, one from the Materials Project in space group P-1, lies 15 meV per atom below the crystal."]}}